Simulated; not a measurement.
{"material": "amorphous SiO₂/largely crystalline HfO₂ with an oxide layer of 75% U and 25% Al", "family": "dipole layers between amorphous silica and largely crystalline hafnia", "design": {"dopant": "U", "codopant": "Al", "share": 25}, "added_cations_1e14_per_cm2": {"Al": 1.81, "U": 5.44}, "method": "Learned potentials made this structure. NEP89 quenched the two films, and PET-MAD relaxed them, and then, with every mass set to 25 u, melted the middle of the stack at 5000 K, held it at 3200 K for 4.5 ps, cooled it to 1400 K in 9 ps and then to 100 K, and relaxed it. r²SCAN at 500 eV (PAW, Γ point, dipole correction) then relaxed it for up to 12 steps, towards 0.12 eV/Å. Atoms tagged 0 stayed where the potentials put them, and those tagged 2 moved as one body. The undoped stacks' and crystalline oxides' values were calculated beforehand in the DFT code, with the same PAW files. A threshold shift is the vacuum step of a blank, which is the same stack with a layer of HfO₂, less this stack's.", "check_against_measurements": "This method missed its check: for six elements, differences between mean shifts were 0.32 V off, where 0.25 was allowed and predicting no change gives 0.44. That supports a large change's direction, and not its size. The other quantities are unchecked. Measured with Al alone, in other stacks: +40 mV for each 10¹⁴/cm² (Suarez-Segovia et al., IEEE Electron Device Letters), and +0.12 V for 0.56 nm of its oxide (Zheng et al., IEEE Transactions on Electron Devices, 2022). No measured shift was compared for U.", "limits": "There is no silicon channel, gate metal or fixed charge, and the layer was put at the interface by hand. The potentials have no explicit long-range electrostatics. PET-MAD's energies favour large dipoles more than r²SCAN's do, so it probably exaggerates differences between layers. The slab's free faces can set its gap. The melt's height is fixed by an assumed volume for each oxide, which the added thickness mostly repeats.", "note": "This is one small glass. Its step scatters from glass to glass by 0.6 to 1.2 V, depending on the layer, so only the mean of many is a prediction. A state's shares are as the DFT code divides it among the atoms, and another division would give other shares.", "zero_of_the_shifts": "The blank only adds HfO₂ to HfO₂, which should shift nothing, yet its vacuum step lies 0.26 ± 0.05 V from that of the stack with no layer, for an unknown cause. So the zero of these shifts is unsure by about that much, and those from the blank were mostly more negative than the measured ones. This layer's mean shift is negative from the blank and positive from the stack with no layer, so the calculation doesn't show which way it moves a threshold.", "threshold_shift_of_all_cells_V": {"mean": -0.113, "standard_error": 0.063, "cells": 118, "mean_from_the_stack_with_no_layer": 0.161}, "r2SCAN": {"vacuum_step_hafnia_less_silica_eV": -2.458, "slab_gap_eV": 0.644, "highest_filled_state_shares": {"O": 0.94, "Si": 0.05, "Hf": 0.0, "U": 0.0, "Al": 0.0}, "lowest_empty_state_shares": {"O": 0.1, "Si": 0.0, "Hf": 0.0, "U": 0.9, "Al": 0.0}, "threshold_shift_V": 0.763, "largest_force_left_eV_per_angstrom": 0.365, "dopants": {"Al": {"effective_coordination_number": 3.94, "oxygen_bond_angstrom": 1.788, "share_of_its_oxygens_on_Si": 0.5, "share_of_its_oxygens_on_Hf": 0.38}, "U": {"effective_coordination_number": 4.04, "oxygen_bond_angstrom": 1.985, "share_of_its_oxygens_on_Si": 0.36, "share_of_its_oxygens_on_Hf": 0.28}}, "Si_O_Si_bridges": 41, "oxygens_on_one_Si": 15, "O_O_bonds": 0}, "structure_from_the_learned_potentials": {"cell_angstrom": [10.5, 10.5, 30.0], "elements": "O O O O O Si Si O O O O O O O Si O O Si O O O Si Si Si Si O O Si O O O Si O Si O O O O O O O Si O O O Si O Si O O Si Si O O Si O Si O O Si Si O O O Si O Si O O Si O Si O O O O Hf Hf O Hf Hf O O O O O O O O Hf O O Hf Hf O Hf O Hf Hf O O O Hf O Hf Hf O Hf O Hf O O O O Hf O Hf Hf O Hf O Hf O Hf O O O O O O O O O O O O O O O Hf Hf Hf O O O O O U O O O O O U O O U Al O O U Al O U U O O O O O O O O", "tags": "00010000110000011110000101110100111110010010011010111110110100111001111021121221221111122221212221111121122211212212122211121112221211222121211211111111111111111111111111111", "positions_angstrom": [[8.595, 2.858, 5.272], [7.49, 2.323, 7.582], [4.572, 2.184, 7.866], [3.175, 5.057, 10.245], [8.938, 7.068, 8.523], [7.246, 3.088, 6.173], [4.482, 1.883, 6.277], [7.182, 4.684, 6.456], [7.29, 3.321, 12.18], [5.264, 0.114, 9.169], [0.291, 10.341, 7.936], [3.583, 8.041, 5.82], [9.866, 8.601, 6.23], [5.073, 6.066, 6.384], [10.054, 2.414, 5.874], [8.985, 5.924, 10.647], [5.105, 6.207, 11.641], [5.143, 1.738, 9.311], [4.019, 2.12, 10.426], [5.875, 2.416, 5.593], [7.478, 7.368, 6.422], [3.532, 6.531, 6.424], [8.811, 2.454, 8.504], [5.563, 7.654, 11.07], [6.568, 6.095, 6.959], [8.719, 3.539, 9.683], [3.15, 10.198, 10.565], [3.126, 3.922, 14.39], [2.935, 6.519, 7.945], [3.434, 4.694, 12.988], [10.207, 0.818, 5.536], [3.209, 9.513, 6.408], [2.592, 2.65, 20.133], [0.002, 8.844, 11.713], [10.447, 0.937, 14.309], [1.895, 1.804, 11.872], [8.968, 1.113, 9.364], [2.65, 5.409, 5.61], [6.499, 6.269, 8.58], [6.435, 2.437, 9.916], [4.184, 0.282, 6.032], [2.167, 3.931, 6.151], [0.859, 5.673, 9.398], [8.343, 9.506, 8.049], [10.048, 2.59, 7.484], [7.717, 6.414, 9.705], [4.09, 2.685, 14.533], [9.527, 10.202, 8.946], [6.854, 5.08, 10.395], [0.786, 3.398, 5.448], [3.599, 5.674, 11.711], [3.258, 1.119, 11.416], [9.923, 9.473, 10.357], [4.605, 8.117, 9.816], [0.043, 5.834, 10.749], [2.064, 4.099, 7.786], [4.047, 9.544, 9.35], [9.087, 3.656, 14.024], [1.741, 9.798, 5.812], [7.331, 3.616, 10.592], [8.673, 8.107, 7.254], [3.147, 9.31, 8.01], [0.332, 7.273, 11.485], [5.095, 8.674, 12.272], [2.216, 4.567, 17.156], [3.262, 2.797, 5.747], [2.335, 5.307, 8.856], [7.104, 7.681, 10.633], [1.79, 9.501, 14.71], [7.473, 3.397, 13.777], [9.704, 8.758, 13.145], [0.245, 10.005, 6.346], [3.985, 2.669, 24.661], [5.049, 2.697, 21.076], [8.111, 6.242, 13.329], [1.543, 2.669, 24.722], [9.283, 4.384, 20.668], [2.692, 4.418, 24.296], [9.193, 7.918, 22.708], [0.984, 9.512, 19.083], [0.104, 6.167, 23.198], [9.233, 9.673, 24.658], [10.291, 7.83, 19.062], [10.364, 6.215, 21.06], [7.535, 8.013, 19.168], [5.078, 0.887, 19.261], [1.09, 5.735, 17.222], [9.233, 2.672, 24.66], [6.791, 2.67, 24.715], [2.691, 0.918, 24.295], [6.472, 0.92, 22.897], [7.911, 5.924, 20.478], [7.938, 4.42, 24.289], [3.82, 4.496, 20.452], [1.543, 9.666, 24.72], [0.106, 2.67, 23.192], [9.195, 0.926, 22.704], [7.306, 6.127, 15.684], [3.696, 1.013, 20.664], [7.941, 2.891, 20.35], [5.008, 7.933, 18.913], [2.575, 9.891, 20.39], [2.692, 7.917, 24.298], [8.901, 1.796, 16.547], [1.157, 6.215, 19.188], [5.354, 6.17, 23.188], [6.468, 4.42, 22.898], [7.939, 7.919, 24.29], [10.378, 9.636, 20.906], [9.171, 0.964, 20.517], [3.945, 0.92, 22.71], [1.43, 9.496, 12.146], [6.792, 6.171, 24.713], [3.985, 9.672, 24.667], [8.979, 7.893, 20.589], [3.943, 7.924, 22.711], [3.671, 7.924, 20.503], [7.942, 0.92, 24.287], [1.22, 0.919, 22.906], [0.107, 9.668, 23.191], [5.086, 6.253, 20.971], [6.29, 2.529, 19.274], [2.573, 6.14, 20.775], [5.354, 2.67, 23.189], [9.619, 1.842, 11.84], [1.73, 3.048, 17.424], [10.321, 2.607, 21.177], [1.218, 4.421, 22.91], [1.545, 6.168, 24.728], [3.988, 6.17, 24.664], [5.065, 9.57, 21.08], [6.793, 9.671, 24.716], [0.236, 4.261, 19.311], [7.917, 9.749, 20.942], [9.19, 4.426, 22.705], [3.941, 4.424, 22.708], [9.233, 6.169, 24.669], [7.714, 0.828, 18.987], [1.22, 7.914, 22.909], [6.391, 6.288, 19.218], [5.354, 9.671, 23.192], [6.457, 9.701, 19.539], [7.171, 5.619, 17.526], [6.47, 7.921, 22.899], [6.739, 4.511, 14.696], [3.115, 4.751, 15.793], [2.791, 7.062, 12.051], [10.401, 9.661, 15.196], [5.466, 4.388, 19.219], [0.418, 9.727, 17.115], [1.043, 6.736, 14.203], [5.359, 0.085, 15.274], [6.271, 2.402, 17.242], [0.246, 2.64, 12.952], [2.31, 7.914, 18.948], [6.311, 9.806, 17.471], [3.155, 8.838, 13.042], [1.11, 2.685, 19.036], [0.349, 4.8, 11.982], [6.802, 1.948, 14.244], [7.308, 0.937, 16.381], [5.068, 1.368, 14.1], [9.14, 6.898, 15.559], [4.662, 8.87, 16.555], [9.882, 6.336, 13.681], [2.974, 4.985, 18.599], [8.42, 9.804, 15.594], [1.526, 3.444, 14.218], [6.003, 7.644, 15.909], [4.1, 0.647, 12.764], [3.845, 8.043, 14.673], [3.345, 9.874, 17.248], [0.304, 1.067, 19.185]]}, "structure_after_r2SCAN": {"cell_angstrom": [10.5, 10.5, 30.0], "elements": "O O O O O Si Si O O O O O O O Si O O Si O O O Si Si Si Si O O Si O O O Si O Si O O O O O O O Si O O O Si O Si O O Si Si O O Si O Si O O Si Si O O O Si O Si O O Si O Si O O O O Hf Hf O Hf Hf O O O O O O O O Hf O O Hf Hf O Hf O Hf Hf O O O Hf O Hf Hf O Hf O Hf O O O O Hf O Hf Hf O Hf O Hf O Hf O O O O O O O O O O O O O O O Hf Hf Hf O O O O O U O O O O O U O O U Al O O U Al O U U O O O O O O O O", "tags": "00010000110000011110000101110100111110010010011010111110110100111001111021121221221111122221212221111121122211212212122211121112221211222121211211111111111111111111111111111", "positions_angstrom": [[8.595, 2.858, 5.272], [7.49, 2.323, 7.582], [4.572, 2.184, 7.866], [3.162, 5.138, 10.264], [8.938, 7.068, 8.523], [7.246, 3.088, 6.173], [4.482, 1.883, 6.277], [7.182, 4.684, 6.456], [7.101, 3.205, 12.132], [5.185, 0.136, 9.289], [0.291, 10.341, 7.936], [3.583, 8.041, 5.82], [9.866, 8.601, 6.23], [5.073, 6.066, 6.384], [10.054, 2.414, 5.874], [9.022, 6.153, 10.772], [5.158, 6.258, 11.608], [5.054, 1.761, 9.321], [3.846, 2.146, 10.337], [5.875, 2.416, 5.593], [7.478, 7.368, 6.422], [3.532, 6.531, 6.424], [8.811, 2.454, 8.504], [5.6, 7.703, 11.022], [6.568, 6.095, 6.959], [8.694, 3.536, 9.697], [2.96, 10.163, 10.545], [3.146, 3.932, 14.297], [2.935, 6.519, 7.945], [3.468, 4.755, 12.937], [10.207, 0.818, 5.536], [3.209, 9.513, 6.408], [2.651, 2.707, 19.959], [0.047, 8.854, 11.686], [10.691, 0.971, 14.256], [1.729, 1.84, 11.788], [8.965, 1.115, 9.376], [2.65, 5.409, 5.61], [6.499, 6.269, 8.58], [6.323, 2.53, 9.868], [4.184, 0.282, 6.032], [2.167, 3.931, 6.151], [0.833, 5.62, 9.386], [8.343, 9.506, 8.049], [10.048, 2.59, 7.484], [7.745, 6.464, 9.694], [4.027, 2.629, 14.422], [9.527, 10.202, 8.946], [6.97, 5.14, 10.461], [0.786, 3.398, 5.448], [3.637, 5.773, 11.697], [3.074, 1.138, 11.306], [10.028, 9.505, 10.332], [4.559, 8.145, 9.845], [0.081, 5.908, 10.751], [2.064, 4.099, 7.786], [3.971, 9.555, 9.373], [8.913, 3.634, 13.945], [1.741, 9.798, 5.812], [7.283, 3.626, 10.573], [8.673, 8.107, 7.254], [3.147, 9.31, 8.01], [0.536, 7.334, 11.424], [5.217, 8.746, 12.251], [2.275, 4.612, 17.012], [3.262, 2.797, 5.747], [2.335, 5.307, 8.856], [7.115, 7.767, 10.551], [2.231, 9.671, 14.864], [7.32, 3.26, 13.716], [9.474, 8.71, 12.923], [0.245, 10.005, 6.346], [4.023, 2.747, 24.449], [5.096, 2.765, 20.882], [7.728, 6.369, 13.298], [1.582, 2.746, 24.51], [9.324, 4.455, 20.456], [2.731, 4.496, 24.084], [9.231, 7.996, 22.495], [1.075, 9.588, 18.875], [0.142, 6.245, 22.985], [9.272, 9.751, 24.446], [10.366, 7.926, 18.874], [10.393, 6.287, 20.847], [7.592, 8.092, 18.912], [5.2, 0.983, 19.068], [1.168, 5.798, 17.055], [9.271, 2.75, 24.448], [6.83, 2.748, 24.503], [2.73, 0.996, 24.083], [6.511, 0.998, 22.685], [7.964, 5.988, 20.204], [7.977, 4.498, 24.077], [3.854, 4.568, 20.278], [1.581, 9.744, 24.508], [0.144, 2.748, 22.98], [9.234, 1.004, 22.492], [7.002, 6.013, 15.473], [3.789, 1.079, 20.456], [8.019, 2.922, 20.092], [5.065, 8.082, 18.699], [2.641, 9.961, 20.203], [2.73, 7.995, 24.086], [9.05, 1.974, 16.286], [1.213, 6.295, 19.003], [5.392, 6.248, 22.975], [6.506, 4.498, 22.686], [7.978, 7.997, 24.078], [10.422, 9.716, 20.705], [9.25, 1.014, 20.31], [3.983, 0.998, 22.498], [1.306, 9.523, 12.492], [6.83, 6.248, 24.501], [4.024, 9.75, 24.455], [9.02, 7.968, 20.364], [3.982, 8.002, 22.498], [3.726, 8.011, 20.31], [7.98, 0.998, 24.075], [1.259, 0.997, 22.694], [0.146, 9.746, 22.979], [5.135, 6.363, 20.744], [6.342, 2.659, 19.051], [2.613, 6.236, 20.598], [5.393, 2.748, 22.976], [9.509, 1.876, 11.941], [1.788, 3.099, 17.28], [10.382, 2.673, 20.951], [1.257, 4.498, 22.698], [1.583, 6.245, 24.516], [4.026, 6.248, 24.452], [5.13, 9.657, 20.858], [6.831, 9.749, 24.503], [0.298, 4.337, 19.129], [7.938, 9.825, 20.707], [9.228, 4.504, 22.493], [3.979, 4.502, 22.496], [9.272, 6.247, 24.457], [7.877, 0.815, 18.691], [1.259, 7.992, 22.697], [6.424, 6.377, 18.981], [5.392, 9.749, 22.98], [6.502, 9.771, 19.278], [7.072, 5.549, 17.34], [6.508, 7.999, 22.686], [6.487, 4.351, 14.569], [3.223, 4.77, 15.689], [2.914, 7.213, 12.086], [10.732, 9.648, 14.936], [5.496, 4.463, 19.072], [0.57, 9.7, 16.902], [0.62, 7.217, 14.278], [4.829, -0.297, 14.81], [6.494, 2.448, 17.074], [0.184, 2.756, 12.935], [2.4, 7.98, 18.712], [6.298, 10.015, 17.098], [3.354, 8.946, 13.104], [1.161, 2.751, 18.888], [0.3, 4.872, 12.006], [6.716, 1.767, 14.235], [7.614, 0.919, 16.371], [4.966, 1.278, 13.996], [8.9, 6.526, 15.48], [4.452, 8.886, 16.432], [9.553, 6.53, 13.542], [3.029, 5.058, 18.445], [8.768, 9.853, 15.464], [1.524, 3.554, 14.164], [5.815, 7.627, 15.936], [4.011, 0.699, 12.587], [3.758, 7.746, 14.574], [3.412, 10.072, 17.291], [0.364, 1.123, 18.964]]}, "run_times": ["melt and quench of 2 cells with the learned potential PET-MAD, 64 runs (173 atoms): 2,999 to 6,741 s each on 4 vCPUs (AMD EPYC, Intel Xeon).", "r²SCAN relaxation, 126 runs (173 atoms): 633 to 6,068 s each on 16 vCPUs (AMD EPYC, Intel Xeon).", "HSE06 single point, 4 runs (173 atoms): 687 to 966 s each on 16 vCPUs (AMD EPYC, Intel Xeon)."]}